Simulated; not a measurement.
{"formula": "Si", "space_group": "Fd-3m", "property": "the optical frequencies, with the atoms that move in each", "method": {"name": "lattice dynamics at Γ, starting from the crystal as relaxed in HSE06", "program": "our DFT code", "run_in": "HSE06", "as_run": ["Our DFT code calculated the vibrations at Γ by perturbation theory in HSE06, for the relaxed crystal."], "in_general": "The harmonic frequencies at the zone centre of the primitive cell are calculated in the ground state's own method and magnetic order, for a metal or an insulator. They leave out the longitudinal shift, anharmonicity and the rest of the zone, so they can't show that a crystal is stable. Against 15 or more crystals' measurements, r²SCAN's and HSE06's highest frequency was typically 2 or 3% off, more if soft. Our DFT code gives the force constants, or VASP the forces on displaced atoms, from which our own scripts take them. The scripts impose the crystal's symmetry and the acoustic sum rule, and find the modes."}, "notes": ["Our DFT code calculated the vibrations at Γ by perturbation theory in HSE06, for the relaxed crystal."], "values": {"lowest_optical_vibration_at_Γ_in_cm⁻¹": 528, "highest_vibration_at_Γ_without_the_longitudinal_shift_in_cm⁻¹": 528}, "structure": {"origin_choice": 2, "cell": {"a": 5.441}, "sites": [["Si", "8a", 0.125, 0.125, 0.125]], "relaxed_in": "HSE06", "starting_structure": "a measured one from the Crystallography Open Database"}, "notes_on_the_results": {"notes": ["Optical vibrations at Γ in cm⁻¹: 528 (×3).", "The root mean square of all the frequencies at Γ, with the three acoustic ones as zero, is 373 cm⁻¹."]}, "run_times": {"this_calculation": ["Our DFT code, HSE06 DFPT Γ-point phonons with their ground state (2 atoms, 7×7×7 k-mesh): 15 s on 16 vCPUs (Intel Xeon)."]}}